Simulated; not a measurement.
{"formula": "Y6Fe2In", "space_group": "Immm", "property": "relaxed structure and formation energy", "method": {"name": "r²SCAN", "program": "dft", "known_error": "On magnetic metals in our tests, it missed measured formation enthalpies by 0.08 eV per atom and volumes by 2% on average. Its competing phases and elements may have used any of our builds. Put on one zero, their energies agreed within 0.13 meV per atom in nine of ten, but about one magnetic run in fifty ended in another state."}, "notes": ["A learned potential took the relaxation's first steps, and DFT finished it. No distortion of lower symmetry was looked for, except any that an order of spins or orbitals brings, so the crystal may be unstable against one.", "The hull is built from a list of measured and predicted phases of these elements, in the same method. Most of those were relaxed by a learned potential and then loosely by DFT, which in a few left the potential's cell as it was.", "In our tests the cohesive energies of 22 transition metals missed by 0.4 eV per atom on average, and a compound carries its elements' errors in proportion.", "The states at the Fermi level are averaged over about 0.1 eV.", "A label such as Y1 counts that element's sites, in the structure's order.", "The formation energy is relative to hcp Y (ferromagnetic in r²SCAN, unlike the real metal; the moments lower that metal by about 40 meV per Y atom), ferromagnetic bcc Fe and tetragonal In.", "Our list of phases has no other structure of this formula, so none was compared.", "r²SCAN puts the magnetic metals Cr, Fe and Co too low in energy beside many of their compounds, so one that has been made can seem unstable, most of all where that element is among its competing phases. In our tests, the formation energies of CoSb, Co₂P, Zr₂Co, HfCo₂, FeGe, FeSi and Cr₃Si lay about 0.1 to 0.2 eV per atom above measured ones, but those of Pt's alloys with Cr or Fe (CrPt₃, FePt, FePt₃ and Fe₃Pt) lay about as far below.", "r²SCAN can give a metal moments that are too large, or that the real one lacks, and can choose the wrong order."], "caution": "Some of these results are doubtful; see the notes after them.", "values": {"formation_energy_eV_per_atom": -0.136, "energy_above_hull_meV_per_atom": 42, "cohesive_energy_eV_per_atom": 4.19, "band_gap_eV": 0.0, "states_at_fermi_level_per_eV_per_atom": 0.75, "unenhanced_sommerfeld_coefficient_mJ_per_K2_per_mol_of_atoms": 1.76, "density_g_per_cm3": 5.29, "volume_Å3_per_atom": 26.49, "magnetic_order": "ferromagnetic", "kind_of_order_is_decided_in_this_method": false, "net_moment_μB_per_formula_unit": 2.03, "dimensions_of_bonding": 3, "is_polar": false, "nearest_neighbours_Å": {"Fe–Fe": 2.21, "Y–Fe": 2.87, "Y–In": 3.13}, "neighbours": {"Y1": "2 Fe at 2.89 and 3.24 Å, 2 In at 3.13 and 3.39 Å and 8 Y at 3.47 to 3.64 Å", "Y2": "3 Fe (1 at 2.87 and 2 at 2.96 Å), 1 In at 3.43 Å and 9 Y at 3.47 to 3.77 Å", "Y3": "3 Fe (2 at 2.97 and 1 at 3.35 Å), 2 In at 3.30 and 3.69 Å and 9 Y at 3.55 to 3.67 Å", "Fe1": "1 Fe at 2.31 Å and 8 Y (2 at 2.89, 4 at 2.96 and 2 at 3.35 Å)", "Fe2": "1 Fe at 2.21 Å and 8 Y (2 at 2.87, 4 at 2.97 and 2 at 3.24 Å)", "In1": "12 Y (4 at 3.39, 4 at 3.43 and 4 at 3.69 Å) [icosahedron]", "In2": "8 Y (4 at 3.13 and 4 at 3.30 Å)"}, "shortest_distances_of_other_pairs_Å": {"Fe–In": 3.71}, "lowest_mixture_of_other_formulas": [{"formula": "Y", "share_of_atoms": 0.376}, {"formula": "Y6Fe13In", "space_group": "I4/mcm", "share_of_atoms": 0.342, "formation_energy_eV_per_atom": -0.111, "structure_is_by_analogy": true}, {"formula": "Y2In", "space_group": "P6_3/mmc", "share_of_atoms": 0.282, "formation_energy_eV_per_atom": -0.495, "structure_is_from": "the Materials Project"}], "energy_above_that_mixture_meV_per_atom": 42}, "structure": {"cell": {"a": 9.676, "b": 9.719, "c": 10.139}, "sites": [["Y", "8l", 0, 0.2895, 0.2335], ["Y", "8m", 0.2039, 0, 0.1857], ["Y", "8n", 0.285, 0.3135, 0], ["Fe", "4g", 0, 0.1187, 0], ["Fe", "4i", 0, 0, 0.3911], ["In", "2b", 0, 0.5, 0.5], ["In", "2d", 0.5, 0, 0.5]], "relaxed_in": "r²SCAN", "before_relaxation": {"source": "a calculated one from the Alexandria database", "space_group": "Immm", "cell": {"a": 9.538, "b": 9.705, "c": 10.077}, "sites": [["Y", "8l", 0, 0.2866, 0.2294], ["Y", "8m", 0.2028, 0, 0.1883], ["Y", "8n", 0.2891, 0.3112, 0], ["Fe", "4g", 0, 0.1127, 0], ["Fe", "4i", 0, 0, 0.3925], ["In", "2b", 0, 0.5, 0.5], ["In", "2d", 0.5, 0, 0.5]]}}, "notes_on_the_results": {"notes": ["The relaxed crystal is itself among the listed phases, one from Alexandria.", "The magnetic order is undecided, since the lowest states are too close to rank with confidence."]}, "run_times": {"relaxation_and_ground_state": ["The learned potential PET-OMat, first guess at the structure, which DFT may not use (18 atoms): 7 s on 4 vCPUs (Intel Xeon).", "r²SCAN single point, 27 runs: from 25 s (18 atoms, 96 k-points, light settings) to 4.4 min (36 atoms, 48 k-points, spin-polarised, light settings) on 4 vCPUs, summing to 56 min.", "r²SCAN single point, 5 runs (spin-polarised): from 4 s (36 atoms, 48 k-points, light settings) to 8 s (72 atoms, 48 k-points) on one H100 GPU, summing to 28 s.", "r²SCAN single point, 2 runs (36 atoms, spin-polarised): 45 s (96 k-points) and 67 s (48 k-points, light settings) on 16 vCPUs (AMD EPYC).", "r²SCAN relaxation (18 atoms, 96 k-points, spin-polarised, 7 steps): 2.4 min on 4 vCPUs (Intel Xeon 6975P-C).", "r²SCAN relaxation, 2 runs (36 atoms, spin-polarised): 83 s (48 k-points, 7 steps) and 1.7 min (54 k-points, 5 steps) on 16 vCPUs.", "r²SCAN relaxation (72 atoms, 24 k-points, spin-polarised, 6 steps): 10 s on one H100 GPU.", "r²SCAN single point with band energies (18 atoms, 192 k-points, bands at 107 k-points, spin-polarised): 4 s on one H100 GPU.", "Together these used 5.2 vCPU-hours and 42 s of an H100."]}}